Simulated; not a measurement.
{"title": "The residual resistivity of Cu (fcc) with Hf on sites of Cu, 12.0 for each 100 of all its sites", "composition, at.%": {"Cu": 88.0, "Hf": 12.0}, "the perfect crystal": "Cu (fcc), Fm-3m (225)", "series": ["The residual resistivity of Cu (fcc) with Hf on sites of Cu", "The residual resistivity of Cu (fcc) with defects, about 12 for each 100 of all the crystal's sites", "The residual resistivity of metals with Hf on sites of the host, about 12 for each 100 of all the crystal's sites"], "method": "The Kubo–Greenwood formula, summed by our own script on the levels and velocities of plane-wave PAW DFT in VASP 6.6.1, in r²SCAN, PBEsol and LDA, all on structures that PBEsol relaxed at 400 eV on 2×2×2 k-points. Each method has one self-consistent run on each cell, on 8 other inequivalent k-points, at 400 eV, with a Gaussian smearing of 0.1 eV and the PBE PAW datasets Cu and Hf_pv. The runs have no spin, and no moments were tried. A periodic cell conducts perfectly by itself, so each one's conductivity, as a mean over directions, was summed with an added scattering rate η of 0.1 to 0.5 eV (a Lorentzian's half width), and fitted to 1/(ρ + aη) + cη. The result is the cells' mean ρ, and the extrapolation is our own. The atoms are at rest, so it leaves out phonons, as well as grain boundaries, surfaces, spin–orbit coupling and localisation beyond the cell.", "structures found by": "Three supercells of different shapes each had 208 Cu sites. In each, 25 random Cu atoms were replaced by Hf. Each cell was shaken and relaxed on the learned potential PET-MAD, and PBEsol then relaxed its atoms and its cell. The disorder is frozen in, and wasn't annealed. We didn't calculate whether the crystal would hold so much, or would hold it in this form, so a real film may instead have other defects, clusters or a second phase.", "our tests": "We compared about 680 of our results with about 3 defects for each 100 sites, in PBEsol, with the dilute limit by another method and program, which they needn't match exactly. In hosts with ample carriers, about 530 defects with no spin gave a median of 0.99 times that limit, with four fifths between 0.78 and 1.22 times, and all between 0.3 and 2.5. Another 70 weak scatterers, whose limit is under 5 µΩ·cm, gave 0.8 to 2.3 times, and 34 that were run with spin 0.2 to 1.9. In semimetals and other hosts with few carriers, 46 gave 0.1 to 3.3 times. That leaves out the cases that we call unresolved and ten whose guests lay in another place, and no larger amount was compared. The functionals share these errors, so their spread is no bound on them.", "lab check": "This method narrowly passed its lab check on crystals. r²SCAN (or PBEsol, for three with moments) was off by a factor of 1.32 on average, where our limit for passing is 1.35, against the measured residual resistivities of 21 crystals with 2 to 26% of vacancies or solutes. It gave 0.6 to 1.3 times the measured value, but 3.5 times for one nitride whose perfect crystal is unstable. It put in the right order all ten pairs that differ only in amount, and whose measured values differ by over 20%. None had interstitials or exchanged atoms, and none was of NiAl, TiN, Ru, Mo, Rh or Ir.", "results": {"r²SCAN": {"the residual resistivity, in µΩ·cm": 106, "the same from each cell alone, µΩ·cm": [97.8, 110, 109], "the same from η of 0.2 to 0.6 eV, µΩ·cm": 106, "the same for the perfect crystal, which should give zero, µΩ·cm": 0.0, "states at the Fermi level, per eV and atom": 0.38, "the perfect crystal's states there": 0.29}, "PBEsol": {"the residual resistivity, in µΩ·cm": 106, "the same from each cell alone, µΩ·cm": [98.3, 110, 109], "the same from η of 0.2 to 0.6 eV, µΩ·cm": 106, "the same for the perfect crystal, which should give zero, µΩ·cm": 0.0, "states at the Fermi level, per eV and atom": 0.41, "the perfect crystal's states there": 0.31}, "LDA": {"the residual resistivity, in µΩ·cm": 106, "the same from each cell alone, µΩ·cm": [98.9, 110, 109], "the same from η of 0.2 to 0.6 eV, µΩ·cm": 106, "the same for the perfect crystal, which should give zero, µΩ·cm": 0.0, "states at the Fermi level, per eV and atom": 0.41, "the perfect crystal's states there": 0.31}}, "the methods' range, as % of their mean": 0, "the resistivity over the number of defects for each 100 of all the sites, µΩ·cm": {"r²SCAN": 8.8, "PBEsol": 8.8, "LDA": 8.8}, "each element's rough share of the states at the Fermi level within the atoms' spheres, in r²SCAN, %": {"Cu": 71, "Hf": 29}, "the relaxed cells, in PBEsol": {"density, g/cm³": 10.2, "the perfect crystal's density, g/cm³": 9.37, "swelling over the perfect crystal with as many sites, % by volume (unsure by 0.5 points or more)": 11.3, "the largest principal strain of any cell against the perfect crystal, at equal volumes, % (unsure by up to 2 points)": 1.4, "rms move of the atoms from their sites, Å": 0.2, "shortest and typical distance from an atom of the first element to the nearest of the second, Å": {"Hf–Hf": [2.68, 2.96], "Hf–Cu": [2.53, 2.59], "Cu–Cu": [2.32, 2.47]}}, "the first cell": {"vectors, Å": [[3.617, -9.306, 9.274], [3.641, -7.423, -11.116], [12.724, 5.589, -0.021]], "atoms, Å": [["Cu", 16.19, -3.69, -9.26], ["Cu", 16.25, -5.67, -7.42], ["Cu", 16.25, -7.47, -5.57], ["Cu", 14.31, -11.04, -3.72], ["Cu", 16.3, -9.04, -3.72], ["Cu", 18.17, -7.36, -3.66], ["Cu", 16.31, -11.07, -2.28], ["Cu", 10.8, -5.62, -9.21], ["Cu", 12.74, -3.81, -9.18], ["Cu", 14.37, -1.83, -9.27], ["Cu", 9.08, -9.38, -7.42], ["Cu", 10.92, -7.48, -7.38], ["Cu", 12.78, -5.65, -7.31], ["Cu", 14.54, -3.77, -7.42], ["Cu", 9.11, -11.13, -5.6], ["Cu", 10.9, -9.29, -5.63], ["Cu", 12.69, -7.5, -5.59], ["Cu", 14.51, -5.65, -5.55], ["Cu", 16.22, -3.81, -5.56], ["Cu", 9.2, -12.93, -3.68], ["Cu", 10.93, -11.07, -3.77], ["Cu", 12.63, -9.24, -3.75], ["Cu", 14.42, -7.43, -3.78], ["Cu", 16.25, -5.65, -3.69], ["Cu", 8.94, -14.8, -1.79], ["Cu", 10.99, -12.96, -1.85], ["Cu", 12.65, -11.0, -1.87], ["Cu", 14.53, -9.16, -1.98], ["Cu", 16.32, -7.36, -1.78], ["Cu", 16.42, -9.06, 0.01], ["Cu", 5.52, -12.87, 0.07], ["Cu", 5.38, -7.35, -9.2], ["Cu", 9.07, -3.6, -9.28], ["Cu", 7.41, -7.55, -7.39], ["Cu", 9.14, -5.69, -7.27], ["Cu", 12.84, -1.87, -7.33], ["Cu", 14.51, 0.05, -7.53], ["Cu", 7.39, -9.35, -5.49], ["Cu", 9.12, -7.52, -5.59], ["Cu", 10.92, -5.72, -5.53], ["Cu", 12.89, -3.75, -5.56], ["Cu", 14.6, -1.85, -5.56], ["Cu", 7.4, -11.19, -3.73], ["Cu", 9.22, -9.28, -3.77], ["Cu", 10.91, -7.48, -3.72], ["Cu", 12.67, -5.63, -3.8], ["Cu", 14.49, -3.73, -3.72], ["Cu", 7.27, -12.78, -1.91], ["Cu", 9.25, -11.08, -1.94], ["Cu", 10.86, -9.26, -1.83], ["Cu", 12.66, -7.59, -1.83], ["Cu", 16.33, -3.76, -1.9], ["Cu", 7.28, -14.85, 0.14], ["Cu", 10.99, -11.05, 0.01], ["Cu", 12.67, -9.18, 0.1], ["Cu", 14.47, -7.48, 0.02], ["Cu", 16.34, -5.47, 0.0], ["Cu", 12.66, -11.16, 1.86], ["Cu", 14.7, -9.22, 1.88], ["Cu", 16.31, -7.29, 1.71], ["Cu", 16.2, -1.84, -7.5], ["Cu", 5.43, -5.51, -7.32], ["Cu", 7.33, -3.65, -7.33], ["Cu", 7.33, -5.54, -5.64], ["Cu", 9.06, -3.69, -5.44], ["Cu", 11.02, -1.84, -5.58], ["Cu", 12.8, -0.07, -5.63], ["Cu", 5.34, -9.34, -3.64], ["Cu", 7.41, -7.42, -3.74], ["Cu", 9.13, -5.69, -3.84], ["Cu", 11.04, -3.77, -3.91], ["Cu", 12.74, -1.89, -3.78], ["Cu", 14.51, -0.03, -3.71], ["Cu", 5.36, -11.18, -1.85], ["Cu", 9.21, -7.35, -1.81], ["Cu", 11.09, -5.72, -1.86], ["Cu", 12.52, -3.68, -1.86], ["Cu", 14.35, -1.97, -1.87], ["Cu", 7.2, -11.05, 0.06], ["Cu", 9.14, -9.3, 0.02], ["Cu", 10.88, -7.42, 0.09], ["Cu", 12.61, -5.61, 0.12], ["Cu", 14.36, -3.7, 0.06], ["Cu", 7.25, -12.96, 1.89], ["Cu", 9.08, -11.09, 1.91], ["Cu", 10.84, -9.31, 1.83], ["Cu", 12.76, -7.35, 1.86], ["Cu", 14.53, -5.52, 1.76], ["Cu", 16.31, -3.7, 1.87], ["Cu", 14.73, -7.35, 3.63], ["Cu", 16.29, -5.46, 3.63], ["Cu", 3.51, -5.59, -5.64], ["Cu", 5.38, -3.66, -5.61], ["Cu", 7.21, -1.85, -5.48], ["Cu", 3.48, -7.51, -3.59], ["Cu", 7.26, -3.71, -3.79], ["Cu", 9.29, -1.85, -3.77], ["Cu", 11.14, 0.06, -3.83], ["Cu", 12.78, 1.87, -3.7], ["Cu", 5.41, -7.44, -1.87], ["Cu", 7.3, -5.71, -1.78], ["Cu", 10.96, -1.78, -1.9], ["Cu", 12.76, -0.03, -1.88], ["Cu", 5.42, -9.28, 0.0], ["Cu", 7.29, -7.42, 0.05], ["Cu", 9.15, -5.62, 0.1], ["Cu", 10.96, -3.8, 0.11], ["Cu", 12.62, -1.87, 0.03], ["Cu", 14.37, -0.04, 0.0], ["Cu", 5.41, -11.03, 1.82], ["Cu", 7.29, -9.27, 1.76], ["Cu", 9.05, -7.45, 1.84], ["Cu", 10.89, -5.56, 1.97], ["Cu", 12.71, -3.68, 1.91], ["Cu", 14.43, -1.83, 1.88], ["Cu", 7.22, -11.08, 3.63], ["Cu", 9.03, -9.32, 3.61], ["Cu", 10.82, -7.43, 3.53], ["Cu", 12.85, -5.5, 3.61], ["Cu", 14.55, -3.6, 3.65], ["Cu", 12.89, -7.28, 5.27], ["Cu", 14.68, -5.58, 5.59], ["Cu", 3.54, -3.67, -3.7], ["Cu", 5.25, -1.82, -3.8], ["Cu", 10.84, -9.14, 5.38], ["Cu", 3.43, -5.58, -1.83], ["Cu", 11.25, 1.91, -1.89], ["Cu", 12.92, 3.76, -1.79], ["Cu", 5.48, -5.66, 0.03], ["Cu", 7.37, -3.76, 0.08], ["Cu", 11.07, 0.12, 0.03], ["Cu", 12.81, 1.9, 0.07], ["Cu", 5.44, -7.46, 1.81], ["Cu", 7.25, -5.58, 1.8], ["Cu", 9.13, -3.79, 1.92], ["Cu", 11.03, -1.83, 2.01], ["Cu", 12.69, -0.02, 1.9], ["Cu", 5.49, -9.27, 3.57], ["Cu", 7.19, -7.47, 3.51], ["Cu", 8.92, -5.59, 3.62], ["Cu", 10.93, -3.66, 3.68], ["Cu", 12.77, -1.79, 3.78], ["Cu", 14.58, -0.03, 3.64], ["Cu", 5.4, -11.23, 5.62], ["Cu", 6.98, -9.45, 5.58], ["Cu", 14.62, -1.63, 5.58], ["Cu", 10.66, -7.65, 7.37], ["Cu", 12.73, -6.02, 7.32], ["Cu", 14.79, -3.62, 7.44], ["Cu", 1.77, -3.75, -1.8], ["Cu", 3.43, -1.89, -1.75], ["Cu", 5.13, -0.12, -1.8], ["Cu", 3.47, -3.8, 0.11], ["Cu", 5.49, -1.79, 0.09], ["Cu", 7.24, 0.04, 0.08], ["Cu", 9.09, 1.72, 0.19], ["Cu", 3.65, -5.57, 1.84], ["Cu", 5.47, -3.77, 1.75], ["Cu", 7.24, -1.91, 1.92], ["Cu", 9.07, 0.07, 2.02], ["Cu", 10.9, 1.8, 1.92], ["Cu", 3.68, -7.36, 3.6], ["Cu", 5.52, -5.59, 3.62], ["Cu", 7.23, -3.7, 3.64], ["Cu", 9.07, -1.89, 3.63], ["Cu", 10.88, -0.07, 3.76], ["Cu", 5.68, -7.33, 5.54], ["Cu", 7.23, -5.41, 5.48], ["Cu", 9.01, -3.65, 5.47], ["Cu", 10.8, -1.88, 5.53], ["Cu", 5.44, -9.25, 7.58], ["Cu", 7.09, -7.44, 7.64], ["Cu", 8.87, -5.55, 7.35], ["Cu", 1.8, -1.9, 0.23], ["Cu", 3.56, -0.12, 0.1], ["Cu", 5.39, 1.71, -0.09], ["Cu", 1.76, -3.92, 1.88], ["Cu", 3.76, -1.93, 1.79], ["Cu", 5.55, -0.1, 1.93], ["Cu", 3.76, -3.82, 3.65], ["Cu", 3.84, -5.63, 5.49], ["Cu", 3.78, -7.24, 7.39], ["Cu", 3.74, -7.45, -11.0], ["Hf", 14.5, -13.12, -1.99], ["Hf", 18.26, -9.24, -1.83], ["Hf", 14.68, -10.94, -0.08], ["Hf", 7.38, -5.65, -9.21], ["Hf", 5.46, -9.38, -7.61], ["Hf", 10.9, -3.78, -7.3], ["Hf", 5.48, -11.24, -5.52], ["Hf", 14.36, -5.57, -1.81], ["Hf", 9.05, -12.85, -0.03], ["Hf", 5.41, -7.54, -5.58], ["Hf", 7.31, -9.27, -1.88], ["Hf", 12.77, -9.28, 3.64], ["Hf", 5.4, -5.59, -3.74], ["Hf", 9.23, -3.9, -1.95], ["Hf", 3.76, -9.17, 5.53], ["Hf", 18.07, -7.37, 3.63], ["Hf", 5.37, -3.7, -1.68], ["Hf", 7.24, -1.66, -2.04], ["Hf", 9.26, 0.31, -2.01], ["Hf", 3.52, -7.46, -0.02], ["Hf", 9.22, -1.78, 0.18], ["Hf", 8.74, -7.57, 5.56], ["Hf", 10.81, -5.62, 5.48], ["Hf", 12.84, -3.65, 5.73], ["Hf", 10.84, 3.75, -0.08]]}, "run_times": ["relaxations with the learned potential PET-MAD, and not DFT, 4 runs (208 atoms): 42 to 86 s each on 4 vCPUs (AMD EPYC).", "PBEsol relaxation, in VASP, 4 runs (208 atoms): 903 to 9,850 s each on 32 vCPUs (AMD EPYC, Intel Xeon).", "r²SCAN single point with optical matrix elements, in VASP, 6 runs (208 atoms): 2,275 to 7,644 s each on 32 vCPUs (AMD EPYC, Intel Xeon).", "PBEsol single point with optical matrix elements, in VASP, 6 runs (208 atoms): 2,152 to 6,352 s each on 32 vCPUs (AMD EPYC, Intel Xeon).", "LDA single point with optical matrix elements, in VASP, 6 runs (208 atoms): 2,284 to 7,150 s each on 32 vCPUs (AMD EPYC, Intel Xeon)."]}